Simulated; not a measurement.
{"formula": "Y4RhAl3", "space_group": "Pmm2", "property": "magnetic moments under pressure", "method": {"name": "r²SCAN, from cells of slightly less and more volume with the shape and atoms relaxed, at 0 K", "program": "dft", "known_error": "In our tests of r²SCAN on three strongly magnetic metals, the net moment's fall with pressure was within 12% of the measured one in two of them, but three times too small in YFe₂, and in 29 crystals whose d ln m/d ln V was 1 or more, another meta-GGA found no magnetic order in half, and typically differed by a factor of two in the rest."}, "caution": "Some of these results are doubtful; see the notes after them.", "values": {"log_moment_slope_with_log_volume": null, "hydrostatic_bulk_modulus_GPa": 63.5}, "structure": {"cell": {"a": 3.901, "b": 4.398, "c": 11.195}, "sites": [["Y", "1a", 0, 0, 0], ["Y", "1b", 0, 0.5, 0.3178], ["Y", "1c", 0.5, 0, 0.5316], ["Y", "1d", 0.5, 0.5, 0.8035], ["Rh", "1a", 0, 0, 0.7269], ["Al", "1b", 0, 0.5, 0.598], ["Al", "1c", 0.5, 0, 0.2301], ["Al", "1d", 0.5, 0.5, 0.0928]], "relaxed_in": "r²SCAN", "starting_structure": "a calculated one from the Alexandria database"}, "ground_state": {"method": "r²SCAN", "program": "dft", "energy_above_hull_meV_per_atom": 57, "magnetic_order": "ferromagnetic", "kind_of_order_is_decided_in_this_method": false}, "notes_on_the_results": {"notes": ["With 2% less and more volume (steps of 0.02 in ln V), and the shape and atoms relaxed, in the same magnetic order, the pressure changes by +1.31 and −1.23 GPa, which is a bulk modulus of 63.5 GPa. Each 1% of volume changes a by 0.72%, b by 0.15% and c by 0.14%.", "The integral of the spin density's size, which is 0.10 μB per atom, changes by −2.58% when squeezed and by −0.58% when stretched. Those make no single slope, as where the spin state changes. The squeezed side alone gives a d ln m/d ln V of 1.29 and the stretched side −0.29, and neither counts as a result.", "The remaining notes are on the crystal's structure and ground state.", "The magnetic order is undecided, since a rougher run with opposed spins, which are slight within the atomic spheres, ended near or below parallel spins and wasn't followed up. DFT often gives a metal weak moments that the real one lacks, so this one's may not be real."]}, "run_times": {"this_property": ["r²SCAN relaxation in a fixed cell, 8 runs (8 atoms, 432 k-points, spin-polarised): from 35 s (2 steps) to 3.0 min (4 steps) on 16 vCPUs, summing to 11 min."]}}